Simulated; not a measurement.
{"formula": "Zr4NS", "space_group": "I4_1md", "property": "relaxed structure and formation energy", "method": {"name": "r²SCAN", "program": "dft", "known_error": "On compounds other than oxides and halides in our tests, it missed measured formation enthalpies by 0.06 eV per atom and volumes by 1.6% on average. Its competing phases and elements may have used any of our builds. Put on one zero, their energies agreed within 0.13 meV per atom in nine of ten, but about one magnetic run in fifty ended in another state."}, "notes": ["A learned potential took the relaxation's first steps, and DFT finished it. No distortion of lower symmetry was looked for, except any that an order of spins or orbitals brings, so the crystal may be unstable against one.", "The hull is built from a list of measured and predicted phases of these elements, in the same method. Most of those were relaxed by a learned potential and then loosely by DFT, which in a few left the potential's cell as it was.", "In our tests the cohesive energies of 22 transition metals missed by 0.4 eV per atom on average, and a compound carries its elements' errors in proportion.", "The states at the Fermi level are averaged over about 0.1 eV.", "A label such as Zr1 counts that element's sites, in the structure's order.", "The formation energy is relative to ω-Zr (lower in r²SCAN than its usual form), N₂ molecules and orthorhombic S₈.", "Our list of phases has no other structure of this formula, so none was compared."], "values": {"formation_energy_eV_per_atom": -1.224, "energy_above_hull_meV_per_atom": 91, "cohesive_energy_eV_per_atom": 6.31, "band_gap_eV": 0.0, "states_at_fermi_level_per_eV_per_atom": 0.53, "unenhanced_sommerfeld_coefficient_mJ_per_K2_per_mol_of_atoms": 1.25, "density_g_per_cm3": 6.12, "volume_Å3_per_atom": 18.59, "magnetic_order": "none", "dimensions_of_bonding": 3, "is_polar": true, "nearest_neighbours_Å": {"Zr–N": 2.28, "Zr–S": 2.45}, "neighbours": {"Zr1": "1 N at 2.28 Å, 2 S at 2.45 and 2.52 Å and 10 Zr at 3.11 to 3.61 Å", "Zr2": "2 N at 2.28 and 2.31 Å, 1 S at 2.48 Å and 10 Zr at 3.13 to 3.61 Å", "N": "6 Zr (4 at 2.28 and 2 at 2.31 Å) [NZr₆ octahedron, angles 86 to 95°]", "S": "6 Zr (2 at 2.45, 2 at 2.48 and 2 at 2.52 Å) [SZr₆ octahedron, angles 76 to 99°]"}, "lowest_mixture_of_other_formulas": [{"formula": "Zr2N", "space_group": "P4_2/mnm", "share_of_atoms": 0.5, "formation_energy_eV_per_atom": -1.38, "structure_is_from": "the Materials Project"}, {"formula": "Zr2S", "space_group": "Pnnm", "share_of_atoms": 0.5, "formation_energy_eV_per_atom": -1.25, "structure_is_from": "the Materials Project"}], "energy_above_that_mixture_meV_per_atom": 91}, "structure": {"cell": {"a": 7.975, "c": 7.014}, "sites": [["Zr", "8b", 0, 0.1947, 0], ["Zr", "8b", 0, 0.2112, 0.4559], ["N", "4a", 0, 0, 0.2371], ["S", "4a", 0, 0, 0.7162]], "relaxed_in": "r²SCAN", "before_relaxation": {"source": "a calculated one from the Alexandria database", "space_group": "I4_1md", "cell": {"a": 8.013, "c": 7.034}, "sites": [["Zr", "8b", 0, 0.1952, 0], ["Zr", "8b", 0, 0.2113, 0.4566], ["N", "4a", 0, 0, 0.2368], ["S", "4a", 0, 0, 0.7175]]}}, "notes_on_the_results": {"notes": ["Through its 1 N and 2 S, Zr1 shares an edge with 1 Zr, and corners with 13 Zr (Zr–N/S–Zr 86 to 175°). Through its 2 N and 1 S, Zr2 shares an edge with 1 Zr, and corners with 13 Zr (Zr–N/S–Zr 86 to 175°).", "No lower state came from starting with parallel spins."]}, "run_times": {"relaxation_and_ground_state": ["The learned potential PET-MAD, first guess at the structure, which DFT may not use (12 atoms): 14 s on 4 vCPUs (AMD EPYC).", "r²SCAN single point, 5 runs (12 atoms): from 13 s (192 k-points, light settings) to 27 s (8×8×8 k-mesh) on 4 vCPUs (AMD EPYC), summing to 1.7 min.", "r²SCAN relaxation (12 atoms, 192 k-points, 5 steps): 12 s on 16 vCPUs (AMD EPYC).", "r²SCAN single point with band energies (12 atoms, 192 k-points, bands at 106 k-points): 8 s on 16 vCPUs (AMD EPYC).", "Together these used 13 vCPU-minutes."]}}